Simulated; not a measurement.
{"formula": "CsK2BS3", "space_group": "Pmmn", "property": "spin–orbit splittings at the band edges", "method": {"name": "r²SCAN with spin–orbit coupling", "program": "dft", "known_error": "In our tests on 11 semiconductors with no atom heavier than tellurium, r²SCAN's split-off energies were typically 5% under the measured ones (in Carrier and Wei, arXiv:cond-mat/0403409), while its gaps are usually too narrow, and its spin splittings have had only one test against measurement (Sakano et al., arXiv:1205.3005)."}, "notes": ["The bands, and so the gap, were made self-consistent with spin–orbit coupling, with no atom moved.", "The crystal has an inversion, which with time reversal keeps every level twofold, so no band's spins are split.", "Coordinates of k are in the reciprocal axes of the conventional cell.", "The remaining notes are on the crystal's structure and ground state.", "The gap in r²SCAN+rVV10 is typically 20 to 30% too narrow, by our tests."], "values": {"r²SCAN_gap_without_the_coupling_eV": 3.02, "r²SCAN_gap_with_the_coupling_eV": 3.02, "valence_top_at": "zone-boundary point k = (0, 0, 0.5)", "conduction_bottom_at": "Γ", "valence_spin_splitting_meV": 0, "valence_spin_splitting_coefficient_α_eV_Å": 0, "conduction_spin_splitting_meV": 0, "conduction_spin_splitting_coefficient_α_eV_Å": 0}, "structure": {"origin_choice": 2, "cell": {"a": 7.397, "b": 7.825, "c": 7.376}, "sites": [["Cs", "2a", 0.25, 0.25, 0.0694], ["K", "4e", 0.25, 0.5273, 0.6141], ["B", "2b", 0.25, 0.75, 0.2014], ["S", "2b", 0.25, 0.75, 0.9552], ["S", "4f", 0.536, 0.25, 0.6723]], "relaxed_in": "r²SCAN+rVV10", "starting_structure": "a calculated one, made by putting other elements into a structure from the Materials Project or the Crystallography Open Database and relaxing it with the learned potential PET-OMat"}, "ground_state": {"method": "r²SCAN+rVV10", "program": "dft", "energy_above_hull_meV_per_atom": 43, "magnetic_order": "none"}, "notes_on_the_results": {"notes": ["Without the coupling, neither edge is a threefold level that lies clear of the other bands, so no split-off energy is given."]}, "run_times": {"this_property": ["r²SCAN single point, 2 runs (14 atoms): 11 s (96 k-points) and 15 s (3×3×3 k-mesh) on 4 vCPUs.", "r²SCAN single point with band energies, 2 runs (14 atoms, 3×3×3 k-mesh): 8 s (bands at 35 k-points) and 9 s (bands at 8 k-points) on 4 vCPUs.", "r²SCAN+SOC single point with band energies (14 atoms, 3×3×3 k-mesh, with a search for the band edges over many further k-points): 22 s on 16 vCPUs (Intel Xeon).", "Together these used 8.7 vCPU-minutes."]}}